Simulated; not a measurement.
{"step": "Si–H + HF → Si–F + H₂", "site": "a dangling bond on Si, backed by two Si and one O", "place": "0.6 Å into the Si from interface 2, the lower (001) face of Si under Al₂O₃", "stack": "Al₂O₃ on Si(001)", "series": ["a molecule that takes the H off one passivated site (at H120, a dangling bond on Si, backed by two Si and one O) in a stack of Al₂O₃ on Si(001), by the molecule", "the step X–H + HF → X–F + H₂ (X is the site's own atom), at the dangling bonds in a stack of Al₂O₃ on Si(001)"], "model": "The clean cell has 255 atoms and is 10.9 × 10.9 Å in the plane. It repeats 17 Å of Si and 15 Å of amorphous Al₂O₃, with no vacuum. The cell is a periodic stack of 17 Å of Si(001), at its own r²SCAN lattice in the plane, and 15 Å of amorphous Al₂O₃, of about 3.2 g/cm³. The channel's two faces have 24 Si–O and 4 Si–H bonds, and 2 Si–Si between their own atoms. The film has just enough oxygen to close every shell. The learned potentials NEP89 and PET-MAD melted the film and cooled it over about 110 ps, with restraints that kept the faces' chosen bonds, the layers and a small dipole, and kept it from crystallising. It was chosen from several such quenches for a clean gap and a weak field in the channel, in r²SCAN. r²SCAN made and undid 12 defects in it, to let it settle, and relaxed its atoms and its period. A real interface has many local structures, and this is only one model. The disorder of so small a cell leaves a built-in field of about 0.7 V/nm in the film, in HSE06, which shifts its levels with depth.", "method": "Plane-wave PAW DFT in our DFT code, with waves that fade out about a cutoff of 510 eV and end at 561, the one k-point (¼, ¼, ¼) and 0.01 eV of Gaussian smearing. A model of springs sketched routes for this step, with its possible partners and the sides from which they meet. PET-MAD and another learned potential followed those, and proposed 4 routes. The meta-GGA r²SCAN took a single point at each one's top, and relaxed the ends of the lowest 3, with all atoms free in a fixed lattice. It ran a climbing-image nudged elastic band of five inner images on 2 of them, and the one with about the lowest top is given, with a preference for the named bonds and for low ends. The screened hybrid HSE06 then relaxed that route's ends and band again. The values in the double range-separated hybrid HISS are single points on HSE06's structures. The values in r²SCAN+rVV10 and the GGA RPBE are single points on r²SCAN's structures. The periodic images of each stage's fitted dipole are removed by this study's own model of layered dielectrics. Every functional's start, top and end were solved with a search for lower electronic states. This is one step at one site of one model, and another mechanism can be lower. The energies have no vibrations, tunnelling or temperature.", "known_errors": "Against 10 measured activation energies of H₂'s reaction with dangling bonds and of the H's loss, with zero-point terms, HSE06 was 0.35 eV off on average (16% of their size). That missed our marks, but beat predicting no change between like cases. The others' mean misses were: HISS 0.36 eV (17%), r²SCAN 0.39 eV (18%). At the Si and Ge of a channel, its barriers counted from H₂ in the gas were on average 0.33 eV too low (21%), and its energies to free an H atom 0.48 eV too high (18%). Some of the measured barriers count from H₂ dissolved in the oxide, which could move that first error by 0.1 eV (6%) either way. Those are all in Si, SiGe, SiC or SiO₂, and no other material's, passivant's or step's energy was checked. In 162 cases drawn at random, a wider search from another seed found a top over 0.1 eV lower in r²SCAN for 11, by up to 1.05 eV (65% of its barrier). In 124 cases, VASP's r²SCAN barrier on the same structures differed by 0.01 eV on average (0.9%). A site alone was relaxed once from the clean stack's structure, with no search for lower forms. ", "notes": ["An H lies between its bonds at only one of HSE06's and r²SCAN's tops. So r²SCAN's zero-point terms may not suit the hybrids' barriers, and neither the hybrids' rates nor an isotope ratio is given."], "conventions": "The reaction energy is the end's less the start's. Each is this route's own local minimum, with the reactants or the products side by side, and their lowest form can lie well under it. Atoms keep their numbers in the clean stack, but for added ones and the site's own H, which follow those, and z runs across the layers. Each near atom is given in one periodic image, so a bond may cross the cell's edge. An IAO charge is an atom's charge in our DFT code's intrinsic atomic orbitals.", "bonds_in_HSE06": {"broken": ["Si2–H256", "F257–H258"], "formed": ["Si2–F257", "H256–H258"]}, "barrier_eV": {"HSE06": 0.49, "HISS": 0.54, "r²SCAN": 0.46, "r²SCAN+rVV10": 0.46, "RPBE": 0.46}, "reverse_barrier_eV": {"HSE06": 1.53, "HISS": 1.62, "r²SCAN": 1.65, "r²SCAN+rVV10": 1.65, "RPBE": 1.56}, "reaction_energy_eV": {"HSE06": -1.04, "HISS": -1.08, "r²SCAN": -1.18, "r²SCAN+rVV10": -1.19, "RPBE": -1.1}, "eV over the neutral passivated site alone and HF in the gas": {"start": {"HSE06": 0.19, "HISS": 0.14, "r²SCAN": 0.02, "r²SCAN+rVV10": -0.13, "RPBE": 0.63}, "top": {"HSE06": 0.68, "HISS": 0.68, "r²SCAN": 0.49, "r²SCAN+rVV10": 0.33, "RPBE": 1.09}, "end": {"HSE06": -0.86, "HISS": -0.95, "r²SCAN": -1.16, "r²SCAN+rVV10": -1.32, "RPBE": -0.47}}, "eV over the neutral passivated site alone and H₂ in the gas": {"start": {"HSE06": 1.33, "HISS": 1.33, "r²SCAN": 1.38, "r²SCAN+rVV10": 1.28, "RPBE": 1.71}, "top": {"HSE06": 1.82, "HISS": 1.87, "r²SCAN": 1.85, "r²SCAN+rVV10": 1.74, "RPBE": 2.17}, "end": {"HSE06": 0.29, "HISS": 0.25, "r²SCAN": 0.2, "r²SCAN+rVV10": 0.09, "RPBE": 0.61}}, "reaction_energy_between_the_separated_parts_eV": {"HSE06": -1.15, "HISS": -1.19, "r²SCAN": -1.36, "r²SCAN+rVV10": -1.41, "RPBE": -1.08}, "agreement_of_the_functionals": {"spread_of_the_barrier": "0.08 eV, or 16% of HSE06's barrier", "all_give_the_reaction_energy_one_sign": true}, "paths": {"HSE06": {"distance_along_it_angstrom": [0.0, 2.0, 2.97, 4.74, 6.58, 8.54, 9.55], "uncorrected_energy_eV": [0.0, 0.4, 0.51, 0.55, -0.44, -0.95, -1.04], "lengths_angstrom": {"Si2–H256": [1.45, 1.5, 1.5, 1.66, 2.41, 3.14, 3.55], "Si2–F257": [3.1, 3.16, 3.06, 2.77, 1.72, 1.62, 1.62], "H256–H258": [2.61, 1.3, 1.24, 0.89, 0.75, 0.75, 0.75], "F257–H258": [0.96, 0.94, 0.95, 1.3, 2.15, 2.1, 1.97]}}, "r²SCAN": {"distance_along_it_angstrom": [0.0, 1.63, 3.29, 5.39, 6.81, 8.45, 9.31], "uncorrected_energy_eV": [0.0, 0.28, 0.47, 0.08, -0.82, -1.11, -1.18], "lengths_angstrom": {"Si2–H256": [1.46, 1.5, 1.51, 2.11, 2.62, 3.13, 3.51], "Si2–F257": [3.11, 3.19, 3.06, 2.44, 1.68, 1.63, 1.63], "H256–H258": [2.6, 1.29, 1.23, 0.76, 0.75, 0.74, 0.75], "F257–H258": [0.97, 0.95, 0.96, 1.93, 2.25, 2.12, 2.0]}}}, "hydrogen's_vibrations_in_r²SCAN": {"moving_atoms_with_all_others_held": ["H256", "H258"], "harmonic_modes_per_cm": {"start": [578, 795, 892, 1004, 2333, 2968], "top": [572, 633, 768, 1165, 2044, 3113], "end": [253, 427, 503, 592, 809, 4261]}, "note": "The top's unstable mode needs atoms that are held here, so it isn't among these, and the top's zero-point term keeps a mode too many.", "zero_point_energy_to_add_eV": {"barrier": {"H": -0.017, "D": -0.012}, "reverse_barrier": {"H": 0.09, "D": 0.064}, "reaction_energy": {"H": -0.107, "D": -0.076}}}, "rates": {"about": "Estimates as (kT/h) exp(−barrier/kT), with any zero-point term above, and with no entropy or tunnelling. They are for atoms that already lie as at that end, so the supply of a reactant isn't in them. A barrier under 0.15 eV has none, nor has a path with no top between its ends, or an end that is held or that lies over a dip. The isotope ratio is from the harmonic partition functions of the modes above. An error of 0.1 eV is a factor of 18 at 125 °C, and of 6 at 400 °C.", "forward at 125 °C": {"log10_per_second": {"r²SCAN": 7.3, "r²SCAN+rVV10": 7.3, "RPBE": 7.3}, "spread_in_decades": 0.0}, "forward at 400 °C": {"log10_per_second": {"r²SCAN": 9.8, "r²SCAN+rVV10": 9.8, "RPBE": 9.8}, "spread_in_decades": 0.0}, "reverse at 125 °C": {"log10_per_second": {"r²SCAN": -9.1, "r²SCAN+rVV10": -9.1, "RPBE": -8.0}, "spread_in_decades": 1.1}, "reverse at 400 °C": {"log10_per_second": {"r²SCAN": 0.1, "r²SCAN+rVV10": 0.1, "RPBE": 0.8}, "spread_in_decades": 0.7}}, "electrons_in_HSE06": {"gap of Si, eV": 1.13, "start": {"iao_charges": {"H256": -0.1, "F257": -0.51, "H258": 0.43, "Si2": 0.67}}, "top": {"iao_charges": {"H256": -0.05, "F257": -0.48, "H258": 0.26, "Si2": 0.79}}, "end": {"iao_charges": {"H256": 0.05, "F257": -0.52, "H258": 0.03, "Si2": 1.09}}}, "ends_in_HSE06": {"start": [{"atom": "H256", "bonds_angstrom": {"Si2": 1.455}}, {"atom": "F257", "bonds_angstrom": {"H258": 0.961}}, {"atom": "H258", "bonds_angstrom": {"F257": 0.961}}, {"atom": "Si2", "bonds_angstrom": {"H256": 1.455, "O116": 1.655, "Si10": 2.321, "Si9": 2.338}, "bond_angles_degrees": [106.5, 107.1, 109.1, 110.1, 111.6, 112.1]}], "end": [{"atom": "H256", "bonds_angstrom": {"H258": 0.752}}, {"atom": "F257", "bonds_angstrom": {"Si2": 1.623}}, {"atom": "H258", "bonds_angstrom": {"H256": 0.752}}, {"atom": "Si2", "bonds_angstrom": {"F257": 1.623, "O116": 1.635, "Si10": 2.301, "Si9": 2.376}, "bond_angles_degrees": [98.6, 106.0, 107.8, 113.1, 114.0, 117.2]}]}, "near_atoms_in_HSE06_angstrom": {"start": {"H258": [1.98, -1.57, -0.25], "H256": [-0.26, -0.3, 0.2], "F257": [1.76, -0.7, 0.08], "Si2": [-0.87, 0.37, 1.33], "O147": [-1.69, -0.38, -1.55], "O116": [-1.99, 1.42, 0.71], "Al253": [-1.43, 1.1, -2.61], "Al145": [-0.61, -1.56, -2.41], "Si10": [0.77, 1.5, 2.53], "O217": [1.12, -1.78, -2.56], "O125": [2.19, 2.48, -0.32], "O179": [2.3, 0.67, -2.41], "Al229": [1.68, 2.28, -1.94], "Si9": [-1.93, -1.27, 2.62], "Al182": [-3.34, -1.01, -1.18], "O123": [2.38, -3.04, -0.47], "O119": [-2.91, -2.64, -0.29], "O124": [4.29, 0.11, -0.2], "Si3": [-3.16, 2.51, 1.14], "O176": [-1.52, -3.05, -2.41], "Si5": [2.72, -3.33, 1.12], "Al133": [3.97, 0.53, -1.81], "O122": [-0.74, -4.41, 0.17], "Si13": [3.56, -1.49, 2.41], "Al160": [2.14, -3.28, -2.22], "Al163": [-1.93, -4.04, -0.96], "Si20": [-0.61, 2.83, 3.88], "Si6": [5.08, -0.23, 1.14], "Si4": [-0.29, 5.42, 1.3]}, "top, those over 0.1 Å from the start": {"H258": [0.0, 0.0, 0.0], "H256": [-0.16, -0.67, 0.56], "F257": [0.11, 0.96, -0.86], "Si2": [-0.94, 0.35, 1.62], "O147": [-1.68, -0.57, -1.41], "O116": [-1.99, 1.29, 0.82], "Al253": [-1.18, 1.09, -2.21], "O125": [2.26, 2.57, -0.38], "Si9": [-2.02, -1.4, 2.66], "Al182": [-3.35, -1.12, -1.22], "O123": [2.33, -3.14, -0.5], "O119": [-3.02, -2.74, -0.31], "O124": [4.16, 0.04, -0.22]}, "end, those over 0.1 Å from the start": {"H258": [-0.07, -1.84, -0.23], "H256": [-0.08, -2.59, -0.28], "F257": [0.23, 0.08, 0.09], "Si2": [-0.73, 0.51, 1.33], "O147": [-1.74, -0.42, -1.47], "O116": [-1.87, 1.49, 0.69], "Al145": [-0.61, -1.61, -2.29], "Si10": [0.83, 1.59, 2.62], "Si9": [-1.85, -1.24, 2.49], "O123": [2.4, -3.14, -0.51], "O119": [-3.0, -2.7, -0.31], "O124": [4.18, 0.05, -0.18]}}, "other_routes_in_r²SCAN": ["Its top lies 0.53 eV under the given one's, and in it Si2–F257 doesn't change as named."], "run_times": ["r²SCAN relaxation in our DFT code (255 atoms): 63 s on 16 vCPUs (AMD EPYC).", "r²SCAN single point with a search for lower states in our DFT code, 2 runs (255 atoms): 123 to 157 s each on 16 vCPUs (AMD EPYC, Intel Xeon).", "sketches of the reaction's routes from a model of springs: 5 s on 2 vCPUs (AMD EPYC).", "searches for saddles and their ends with a learned potential, and not DFT (257 atoms): 126 s on one shared H100.", "r²SCAN single point in our DFT code, 4 runs (257 atoms): 30 to 143 s each on 16 vCPUs (AMD EPYC, Intel Xeon).", "r²SCAN relaxation of a reaction's end in our DFT code, 7 runs (255 to 257 atoms): 116 to 339 s each on 16 vCPUs (AMD EPYC, Intel Xeon).", "search of the reaction's routes with the learned potential PET-MAD (257 atoms): 533 s on 16 vCPUs (Intel Xeon).", "r²SCAN elastic band in our DFT code, 2 runs (257 atoms): 788 to 1,076 s each on 16 vCPUs (AMD EPYC).", "r²SCAN single point with a search for lower states in our DFT code, 3 runs (257 atoms): 11 to 12 s each on one H100.", "HSE06 relaxation in our DFT code (255 atoms): 289 s on 16 vCPUs (AMD EPYC).", "HSE06 single point with a search for lower states in our DFT code (255 atoms): 433 s on 32 vCPUs (AMD EPYC).", "HSE06 relaxation of a reaction's end in our DFT code, 2 runs (257 atoms): 15 to 18 s each on one H100.", "HSE06 elastic band in our DFT code (257 atoms): 156 s on one H100.", "HSE06 single point with a search for lower states in our DFT code, 4 runs (255 to 257 atoms): 32 to 34 s each on one H100.", "HSE06 relaxation of a reaction's end in our DFT code (255 atoms): 254 s on 16 vCPUs (AMD EPYC).", "HISS single point with a search for lower states in our DFT code, 4 runs (255 to 257 atoms): 48 to 49 s each on one H100.", "HISS single point with a search for lower states in our DFT code (255 atoms): 512 s on 32 vCPUs (AMD EPYC).", "RPBE single point with a search for lower states in our DFT code, 3 runs (257 atoms): 10 to 11 s each on one H100.", "RPBE single point with a search for lower states in our DFT code, 2 runs (255 atoms): 100 to 220 s each on 16 vCPUs (AMD EPYC, Intel Xeon).", "r²SCAN+rVV10 single point with a search for lower states in our DFT code, 3 runs (257 atoms): 11 to 12 s each on one H100.", "r²SCAN+rVV10 single point with a search for lower states in our DFT code, 2 runs (255 atoms): 159 to 202 s each on 16 vCPUs (Intel Xeon).", "r²SCAN displacements of hydrogen in our DFT code, 3 runs (257 atoms): 432 to 495 s each on 16 vCPUs (AMD EPYC 9755)."]}